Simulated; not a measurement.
{"series": "Ions by the loss of Cl from SnCl2(NMe2)ₙ, in the gas", "what_changes": "the number of NMe2 ligands, n", "about": "These values are gathered from the members' own records, and the series may have further members that aren't given here. A pair of members is compared in the methods that have both. The methods disagree on it if two put it in opposite orders, each by more than any stated margin, and it's otherwise too close to tell if one is within that margin. Signs are counted likewise. A percentage is null where the mean size is within the margin. Agreement between methods doesn't show that they're right.", "quantities": [{"quantity": "the threshold at 0 K of dissociative attachment, with the electron on what is lost, in eV", "methods_and_checks": ["A threshold is the least energy that an electron has to bring for the parts at rest, with no barrier or resonance calculated, and a negative one means that the step gives out energy. Single points in PySCF, in a triple-zeta basis with diffuse functions (quadruple zeta for CCSD(T)), on ωB97X-D3(BJ) structures, with a shared spin–orbit shift and, unless the value is vertical, zero-point energy. A member may never have been made. Each ion has the lowest form that any start reached. Other isomers weren't searched for, and may lie lower. Thresholds of attachment aren't checked against measurements."], "members": [{"member": "e⁻ + SnCl2 → SnCl + Cl⁻", "ωB97M-V": 0.33, "PBE0-D3(BJ)": 0.4, "r²SCAN-D4": 0.4, "B2GP-PLYP-D3(BJ)": 0.4, "CCSD(T)": 0.37}, {"member": "e⁻ + SnCl2(NMe2) → SnCl(NMe2) + Cl⁻", "ωB97M-V": -1.37, "PBE0-D3(BJ)": -1.22, "r²SCAN-D4": -1.14, "B2GP-PLYP-D3(BJ)": -1.41, "CCSD(T)": -1.46}, {"member": "e⁻ + SnCl2(NMe2)2 → SnCl(NMe2)2 + Cl⁻", "ωB97M-V": 0.13, "PBE0-D3(BJ)": 0.03, "r²SCAN-D4": -0.15, "B2GP-PLYP-D3(BJ)": 0.1}], "agreement": {"margin": 0.05, "all methods": {"on_each_member's_sign": {"agree": 2, "disagree": 1}, "on_each_pair's_order": {"agree": 3, "disagree": 0}}, "PBE0-D3(BJ) against ωB97M-V": {"on_each_member's_sign": {"agree": 2, "disagree": 0, "too_close_to_tell": 1}, "on_each_pair's_order": {"agree": 3, "disagree": 0}, "mean_difference": 0.04, "mean_absolute_difference_as_percent_of_the_mean_size": 17.5, "mean_absolute_difference_in_changes_between_members_as_percent_of_their_mean_size": 14.7}, "r²SCAN-D4 against ωB97M-V": {"on_each_member's_sign": {"agree": 2, "disagree": 1}, "on_each_pair's_order": {"agree": 3, "disagree": 0}, "mean_difference": 0.00667, "mean_absolute_difference_as_percent_of_the_mean_size": 31.7, "mean_absolute_difference_in_changes_between_members_as_percent_of_their_mean_size": 30.0}, "B2GP-PLYP-D3(BJ) against ωB97M-V": {"on_each_member's_sign": {"agree": 3, "disagree": 0}, "on_each_pair's_order": {"agree": 3, "disagree": 0}, "mean_difference": 0.0, "mean_absolute_difference_as_percent_of_the_mean_size": 7.7, "mean_absolute_difference_in_changes_between_members_as_percent_of_their_mean_size": 6.5}, "CCSD(T) against ωB97M-V": {"on_each_member's_sign": {"agree": 2, "disagree": 0}, "on_each_pair's_order": {"agree": 1, "disagree": 0}, "mean_difference": -0.025, "mean_absolute_difference_as_percent_of_the_mean_size": 7.6, "mean_absolute_difference_in_changes_between_members_as_percent_of_their_mean_size": 7.6}}}, {"quantity": "the threshold at 0 K of dissociative ionisation, in eV", "methods_and_checks": ["A threshold is the least energy that an electron has to bring for the parts at rest, with no barrier or resonance calculated, and a negative one means that the step gives out energy. Single points in PySCF, in a triple-zeta basis with diffuse functions (quadruple zeta for CCSD(T)), on ωB97X-D3(BJ) structures, with a shared spin–orbit shift and, unless the value is vertical, zero-point energy. A member may never have been made. Each ion has the lowest form that any start reached. Other isomers weren't searched for, and may lie lower. The check that follows covers only the members that are marked as within it. On 16 measured thresholds of dissociative ionisation (of halomethanes, three hydrides and three carbonyls), ωB97M-V is off by a mean of 0.25 eV (2.1%), which passes the limit of 3% that was set beforehand, as do its trends."], "members": [{"member": "e⁻ + SnCl2 → SnCl⁺ + Cl + 2 e⁻", "ωB97M-V": 11.07, "PBE0-D3(BJ)": 11.11, "r²SCAN-D4": 11.21, "B2GP-PLYP-D3(BJ)": 11.03, "CCSD(T)": 11.06}, {"member": "e⁻ + SnCl2(NMe2) → SnCl(NMe2)⁺ + Cl + 2 e⁻", "note": "SnCl(NMe2)⁺ keeps 1 imaginary mode, of up to 70i cm⁻¹, which pushing the atoms that way didn't remove.", "ωB97M-V": 10.07, "PBE0-D3(BJ)": 10.05, "r²SCAN-D4": 10.17, "B2GP-PLYP-D3(BJ)": 10.0, "CCSD(T)": 10.07}, {"member": "e⁻ + SnCl2(NMe2)2 → SnCl(NMe2)2⁺ + Cl + 2 e⁻", "note": "In ωB97M-V the form found of SnCl(NMe2)2⁺ lies 0.56 eV above SnCl(NMe2) and NMe2⁺ (rearranged), so it's at best metastable, and a loose complex of those would be lower. The methods disagree on the spin of SnCl(NMe2)2⁺: the triplet is lower in PBE0-D3(BJ) and r²SCAN-D4, by up to 0.31 eV. The relaxed SnCl(NMe2)2⁺ is taken as the singlet in every method.", "ωB97M-V": 10.67, "PBE0-D3(BJ)": 10.58, "r²SCAN-D4": 10.62, "B2GP-PLYP-D3(BJ)": 10.54}], "agreement": {"margin": 0.05, "all methods": {"on_each_member's_sign": {"agree": 3, "disagree": 0}, "on_each_pair's_order": {"agree": 3, "disagree": 0}}, "PBE0-D3(BJ) against ωB97M-V": {"on_each_member's_sign": {"agree": 3, "disagree": 0}, "on_each_pair's_order": {"agree": 3, "disagree": 0}, "mean_difference": -0.0233, "mean_absolute_difference_as_percent_of_the_mean_size": 0.5, "mean_absolute_difference_in_changes_between_members_as_percent_of_their_mean_size": 13.0}, "r²SCAN-D4 against ωB97M-V": {"on_each_member's_sign": {"agree": 3, "disagree": 0}, "on_each_pair's_order": {"agree": 3, "disagree": 0}, "mean_difference": 0.0633, "mean_absolute_difference_as_percent_of_the_mean_size": 0.9, "mean_absolute_difference_in_changes_between_members_as_percent_of_their_mean_size": 19.0}, "B2GP-PLYP-D3(BJ) against ωB97M-V": {"on_each_member's_sign": {"agree": 3, "disagree": 0}, "on_each_pair's_order": {"agree": 3, "disagree": 0}, "mean_difference": -0.08, "mean_absolute_difference_as_percent_of_the_mean_size": 0.8, "mean_absolute_difference_in_changes_between_members_as_percent_of_their_mean_size": 9.0}, "CCSD(T) against ωB97M-V": {"on_each_member's_sign": {"agree": 2, "disagree": 0}, "on_each_pair's_order": {"agree": 1, "disagree": 0}, "mean_difference": -0.005, "mean_absolute_difference_as_percent_of_the_mean_size": 0.0, "mean_absolute_difference_in_changes_between_members_as_percent_of_their_mean_size": 1.0}}}, {"quantity": "the threshold at 0 K of dissociative attachment, with the electron on what remains, in eV", "methods_and_checks": ["A threshold is the least energy that an electron has to bring for the parts at rest, with no barrier or resonance calculated, and a negative one means that the step gives out energy. Single points in PySCF, in a triple-zeta basis with diffuse functions (quadruple zeta for CCSD(T)), on ωB97X-D3(BJ) structures, with a shared spin–orbit shift and, unless the value is vertical, zero-point energy. A member may never have been made. Each ion has the lowest form that any start reached. Other isomers weren't searched for, and may lie lower. Thresholds of attachment aren't checked against measurements."], "members": [{"member": "e⁻ + SnCl2 → SnCl⁻ + Cl", "ωB97M-V": 2.61, "PBE0-D3(BJ)": 2.54, "r²SCAN-D4": 2.52, "B2GP-PLYP-D3(BJ)": 2.6, "CCSD(T)": 2.53}, {"member": "e⁻ + SnCl2(NMe2) → SnCl(NMe2)⁻ + Cl", "ωB97M-V": 1.34, "PBE0-D3(BJ)": 1.42, "r²SCAN-D4": 1.54, "B2GP-PLYP-D3(BJ)": 1.31, "CCSD(T)": 1.23}, {"member": "e⁻ + SnCl2(NMe2)2 → SnCl(NMe2)2⁻ + Cl", "ωB97M-V": 0.94, "PBE0-D3(BJ)": 0.99, "r²SCAN-D4": 0.95, "B2GP-PLYP-D3(BJ)": 0.92}], "agreement": {"margin": 0.05, "all methods": {"on_each_member's_sign": {"agree": 3, "disagree": 0}, "on_each_pair's_order": {"agree": 3, "disagree": 0}}, "PBE0-D3(BJ) against ωB97M-V": {"on_each_member's_sign": {"agree": 3, "disagree": 0}, "on_each_pair's_order": {"agree": 3, "disagree": 0}, "mean_difference": 0.02, "mean_absolute_difference_as_percent_of_the_mean_size": 4.1, "mean_absolute_difference_in_changes_between_members_as_percent_of_their_mean_size": 9.0}, "r²SCAN-D4 against ωB97M-V": {"on_each_member's_sign": {"agree": 3, "disagree": 0}, "on_each_pair's_order": {"agree": 3, "disagree": 0}, "mean_difference": 0.04, "mean_absolute_difference_as_percent_of_the_mean_size": 6.1, "mean_absolute_difference_in_changes_between_members_as_percent_of_their_mean_size": 17.4}, "B2GP-PLYP-D3(BJ) against ωB97M-V": {"on_each_member's_sign": {"agree": 3, "disagree": 0}, "on_each_pair's_order": {"agree": 3, "disagree": 0}, "mean_difference": -0.02, "mean_absolute_difference_as_percent_of_the_mean_size": 1.2, "mean_absolute_difference_in_changes_between_members_as_percent_of_their_mean_size": 1.2}, "CCSD(T) against ωB97M-V": {"on_each_member's_sign": {"agree": 2, "disagree": 0}, "on_each_pair's_order": {"agree": 1, "disagree": 0}, "mean_difference": -0.095, "mean_absolute_difference_as_percent_of_the_mean_size": 4.8, "mean_absolute_difference_in_changes_between_members_as_percent_of_their_mean_size": 2.4}}}]}